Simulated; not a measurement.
{"formula": "Ga2O3", "crystal": "β-Ga2O3", "space_group": "C2/m", "property": "how much a point defect lowers the lattice thermal conductivity", "of": {"defect": "C between the atoms", "charge": 4, "unpaired_electrons": 0, "masses_amu": {"C": 12.0}, "1e20_per_cm3_as_percent_of_the_atoms": 0.11}, "series": ["Defects between the atoms in β-Ga2O3, at a charge of +4, as scatterers of heat", "C between the atoms in β-Ga2O3, at each charge, as a scatterer of heat", "C between the atoms in different crystals, at a charge of +4, as a scatterer of heat"], "method": {"programs": "VASP 6.6.1 for the forces, phono3py 4.13 for three-phonon scattering and the Boltzmann equation, FourPhonon 1.3 for four-phonon scattering, and our own scripts for the sum over the three lowest branches, isotope scattering (by Tamura's formula), relaxations, force constants and T-matrix", "steps": ["The defect's spin and starting structure were taken from a separate search of ours in VASP, among several structures. By that search's energies in r²SCAN, set against HSE06's band edges, this is its stable charge for Fermi levels from 0 to 2.12 eV above the valence-band top, in a gap of 4.2 eV.", "It was relaxed in r²SCAN in supercells of 90 and 160 sites, and from r²SCAN's structure in HSE06 and in PBEsol in 90, each at that method's own lattice constants, in a uniform background charge. Its distances and stretching constants are given for the large supercell in r²SCAN, and for the small one in the other two.", "In each of those, force constants were calculated for the guest and its first neighbours, and for any far-moved or spin-bearing atoms and their neighbours, by moves of ±0.02 Å, with symmetry used for equivalent atoms. In r²SCAN's small supercell that was done for the nearest 24 atoms, out to about the second neighbours, and every method takes the outer ones' part from there. In r²SCAN's large supercell it was also done for 6 atoms at the ends of the bonds beyond those that the strain weakens most, and every method takes their part from there. HSE06 and PBEsol take the change from the small supercell to the large one from r²SCAN. Further out, to about 9 Å, the change in the force constants comes from the defect's strain and the pure crystal's third-order constants.", "Each phonon's rate of scattering is the T-matrix's, which holds to all orders for one defect in an endless crystal (after Mingo and others, 2010). It's averaged over the defect's orientations, multiplied by the concentration, and added to the phonon's other rates. A rate that is given for a frequency is a weighted mean over the phonons within about 12% of it, each scaled to it as the fourth power (or within about 20% and as the square, for the pure crystal's). So near a sharp resonance it can be far from the rate at that very frequency. Mass and bonds interfere, so their separate parts don't add up to the whole. A resonance here is a frequency at which one scattering channel's phase shift rises through an odd multiple of π/2, where that channel scatters as strongly as it can. It may be sharp or very broad, and is counted only if the shift goes on by at least 0.1π before it falls back. The shifts are found with the crystal's spectrum smoothed over about 0.2% of its highest frequency, so a resonance that needs a sharper feature of that spectrum, such as a flat band's edge, isn't counted. In 200 tests on coarser grids of frequencies and wavevectors, 96% gave the same result within 3%. In the others the lowest resonance moved by up to 60%, or was found on only one grid.", "The pure crystal was relaxed in each method, at 0 K and with no thermal expansion. HSE06's was relaxed in r²SCAN with the hybrid's change in the forces and stress added, as found in a supercell of 90 atoms.", "Its harmonic force constants come from moving each atom by ±0.02 Å, in r²SCAN in a supercell of 160 atoms. HSE06's and PBEsol's are those, plus the method's own difference from r²SCAN in 90 atoms. Each supercell has one k-point, away from Γ, and a cutoff of 420 eV. The dipoles' long-range part has VASP's Born charges in PBEsol, and the electronic permittivity in r²SCAN from our DFT code. It's multiplied by 1.05 in HSE06 and 0.91 in PBEsol, as fitted to their distant force constants.", "Its third- and fourth-order constants were fitted to the forces in small, randomly shaken supercells, in r²SCAN and in PBEsol. HSE06 has no fit of its own. It takes r²SCAN's, with the third order multiplied by 0.99, the ratio of the two methods' cubic forces in one shaken supercell.", "The conductivity is the lattice's alone, with three-phonon, four-phonon and natural isotope scattering, and is a mean over directions unless one is named. Relaxation times were summed over a mesh of 2,990 wavevectors, except in the three lowest branches, which our own script summed over 6,000 distinct ones that crowd towards Γ. There the three- and four-phonon rates are interpolated, with the three-phonon ones near Γ calculated on meshes two and four times as fine. For longer waves than were calculated, both are taken to fall as the square of the frequency. What the full solution of the Boltzmann equation adds to the relaxation times' result was taken from a mesh of 126 wavevectors, and the tunnelling between branches was added."], "known_error": "This method missed our pass mark against measurements at 300 K. For 11 impurities that give few free carriers, r²SCAN's added thermal resistivity is typically off by a factor of 1.6, either way, where the mark was 1.5. The worst three are off by 2.5 to 3, and the conductivity itself typically by 22%. Of 21 pairs of their samples that differ clearly, 15 are in the right order. A twelfth impurity gave no result. No oxide or interstitial is in that check. It's much worse for dopants that give free carriers. For five in Si, 3C-SiC and GaN, the measured added resistivity is typically four times r²SCAN's, and can be far more, probably because the carriers' own scattering is left out. So these values aren't those of a crystal with that many free carriers. The change in the force constants is cut off beyond the nearest atoms, in every method alike. Against r²SCAN's own forces for a frozen sound wave, on ten dopants, that put the bonds' part of the scattering off by about 10% in the middle of the acoustic band, and by a typical factor of 1.5 (2.7 at worst) at the lowest frequencies tested, either way. Against published calculations of 12 defects, r²SCAN's added resistivity is within 40% for nine. For three shallow dopants it's about two to four times smaller than theirs, which we haven't explained."}, "results": {"r²SCAN": {"mean_conductivity_at_300_K_without_free_carriers_W_per_m_K": {"pure": 19.0, "1e17 per cm³": 19.0, "1e18 per cm³": 18.6, "1e19 per cm³": 16.4, "1e20 per cm³": 9.49, "1e21 per cm³": 3.46}, "defects_per_cm3_that_lower_it_by": {"a tenth": 6.3e+18, "half": 9.9e+19}, "with_1e20_defects_per_cm3": {"fall_at_300_K_percent": 50, "added_thermal_resistivity_at_300_K_m_K_per_kW": 53, "conductivity_at_300_K_with_part_of_the_scattering_W_per_m_K": {"the change of the bonds alone, as if the guest had no mass": 9.51}, "other_conductivities_W_per_m_K": {"along a, at 300 K": {"pure": 14.1, "with_defects": 7.55}, "along b, at 300 K": {"pure": 24.5, "with_defects": 11.6}, "across a and b, at 300 K": {"pure": 18.6, "with_defects": 9.35}, "at 200 K": {"pure": 32.5, "with_defects": 12.3}, "at 400 K": {"pure": 13.6, "with_defects": 7.86}, "at 600 K": {"pure": 8.71, "with_defects": 5.93}, "with boundaries that limit free paths to 20 nm, at 300 K": {"pure": 6.17, "with_defects": 4.21}, "with boundaries that limit free paths to 100 nm, at 300 K": {"pure": 10.2, "with_defects": 5.72}, "with boundaries that limit free paths to 1000 nm, at 300 K": {"pure": 15.0, "with_defects": 7.21}}, "below_which_half_of_the_heat_is_carried_by_relaxation_times_at_300_K": {"frequency_THz": {"pure": 2.3}, "free_path_nm": {"pure": 79}}, "mean_scattering_rates_of_phonons_at_300_K_per_ns": {"1 THz": {"by_the_defects": 590, "by_their_bonds_alone": 580, "in_the_pure_crystal": 16}, "1.5 THz": {"by_the_defects": 100, "by_their_bonds_alone": 100, "in_the_pure_crystal": 36}, "2 THz": {"by_the_defects": 110, "by_their_bonds_alone": 110, "in_the_pure_crystal": 63}, "3 THz": {"by_the_defects": 250, "by_their_bonds_alone": 260, "in_the_pure_crystal": 130}, "4 THz": {"by_the_defects": 200, "by_their_bonds_alone": 200, "in_the_pure_crystal": 210}, "6 THz": {"by_the_defects": 210, "by_their_bonds_alone": 220, "in_the_pure_crystal": 320}}}, "lowest_resonance": {"frequency_THz": 1.0}, "the_guest's_neighbours": [{"to": "1 O", "distance_Å": 1.25, "stretching_constant_eV_per_Å2": 46.2}, {"to": "2 O", "distance_Å": 1.32, "stretching_constant_eV_per_Å2": 26.7}], "principal_stiffnesses_against_moving_that_atom_alone_eV_per_Å2": {"C": [20.8, 57.6, 80.9]}}, "HSE06": {"mean_conductivity_at_300_K_without_free_carriers_W_per_m_K": {"pure": 16.4, "1e17 per cm³": 16.4, "1e18 per cm³": 16.0, "1e19 per cm³": 14.2, "1e20 per cm³": 8.35, "1e21 per cm³": 2.97}, "defects_per_cm3_that_lower_it_by": {"a tenth": 6.3e+18, "half": 1e+20}, "with_1e20_defects_per_cm3": {"fall_at_300_K_percent": 49, "added_thermal_resistivity_at_300_K_m_K_per_kW": 59, "conductivity_at_300_K_with_part_of_the_scattering_W_per_m_K": {"the change of the bonds alone, as if the guest had no mass": 8.37}, "other_conductivities_W_per_m_K": {"along a, at 300 K": {"pure": 12.1, "with_defects": 6.55}, "along b, at 300 K": {"pure": 20.9, "with_defects": 10.3}, "across a and b, at 300 K": {"pure": 16.3, "with_defects": 8.17}, "at 200 K": {"pure": 27.7, "with_defects": 10.6}, "at 400 K": {"pure": 11.8, "with_defects": 6.96}, "at 600 K": {"pure": 7.61, "with_defects": 5.29}, "with boundaries that limit free paths to 20 nm, at 300 K": {"pure": 5.65, "with_defects": 4.0}, "with boundaries that limit free paths to 100 nm, at 300 K": {"pure": 9.04, "with_defects": 5.37}, "with boundaries that limit free paths to 1000 nm, at 300 K": {"pure": 13.1, "with_defects": 6.63}}, "below_which_half_of_the_heat_is_carried_by_relaxation_times_at_300_K": {"frequency_THz": {"pure": 2.2}, "free_path_nm": {"pure": 74}}, "mean_scattering_rates_of_phonons_at_300_K_per_ns": {"1 THz": {"by_the_defects": 260, "by_their_bonds_alone": 260, "in_the_pure_crystal": 21}, "1.5 THz": {"by_the_defects": 77, "by_their_bonds_alone": 77, "in_the_pure_crystal": 47}, "2 THz": {"by_the_defects": 150, "by_their_bonds_alone": 150, "in_the_pure_crystal": 82}, "3 THz": {"by_the_defects": 240, "by_their_bonds_alone": 240, "in_the_pure_crystal": 160}, "4 THz": {"by_the_defects": 210, "by_their_bonds_alone": 210, "in_the_pure_crystal": 280}, "6 THz": {"by_the_defects": 210, "by_their_bonds_alone": 220, "in_the_pure_crystal": 380}}}, "lowest_resonance": {"frequency_THz": 0.78}, "the_guest's_neighbours": [{"to": "1 O", "distance_Å": 1.25, "stretching_constant_eV_per_Å2": 47.4}, {"to": "2 O", "distance_Å": 1.31, "stretching_constant_eV_per_Å2": 30.1}], "principal_stiffnesses_against_moving_that_atom_alone_eV_per_Å2": {"C": [22.6, 63.2, 85.7]}}, "PBEsol": {"mean_conductivity_at_300_K_without_free_carriers_W_per_m_K": {"pure": 17.2, "1e17 per cm³": 17.2, "1e18 per cm³": 16.9, "1e19 per cm³": 14.9, "1e20 per cm³": 8.75, "1e21 per cm³": 3.26}, "defects_per_cm3_that_lower_it_by": {"a tenth": 6.7e+18, "half": 1e+20}, "with_1e20_defects_per_cm3": {"fall_at_300_K_percent": 49, "added_thermal_resistivity_at_300_K_m_K_per_kW": 56, "conductivity_at_300_K_with_part_of_the_scattering_W_per_m_K": {"the change of the bonds alone, as if the guest had no mass": 8.77}, "other_conductivities_W_per_m_K": {"along a, at 300 K": {"pure": 12.5, "with_defects": 6.85}, "along b, at 300 K": {"pure": 22.4, "with_defects": 10.8}, "across a and b, at 300 K": {"pure": 16.8, "with_defects": 8.59}, "at 200 K": {"pure": 29.1, "with_defects": 11.3}, "at 400 K": {"pure": 12.3, "with_defects": 7.25}, "at 600 K": {"pure": 7.93, "with_defects": 5.47}, "with boundaries that limit free paths to 20 nm, at 300 K": {"pure": 5.83, "with_defects": 4.01}, "with boundaries that limit free paths to 100 nm, at 300 K": {"pure": 9.48, "with_defects": 5.38}, "with boundaries that limit free paths to 1000 nm, at 300 K": {"pure": 13.8, "with_defects": 6.73}}, "below_which_half_of_the_heat_is_carried_by_relaxation_times_at_300_K": {"frequency_THz": {"pure": 2.2}, "free_path_nm": {"pure": 72}}, "mean_scattering_rates_of_phonons_at_300_K_per_ns": {"1 THz": {"by_the_defects": 480, "by_their_bonds_alone": 480, "in_the_pure_crystal": 18}, "1.5 THz": {"by_the_defects": 110, "by_their_bonds_alone": 110, "in_the_pure_crystal": 40}, "2 THz": {"by_the_defects": 150, "by_their_bonds_alone": 140, "in_the_pure_crystal": 70}, "3 THz": {"by_the_defects": 220, "by_their_bonds_alone": 220, "in_the_pure_crystal": 140}, "4 THz": {"by_the_defects": 190, "by_their_bonds_alone": 190, "in_the_pure_crystal": 230}, "6 THz": {"by_the_defects": 220, "by_their_bonds_alone": 220, "in_the_pure_crystal": 350}}}, "lowest_resonance": {"frequency_THz": 1.0}, "the_guest's_neighbours": [{"to": "1 O", "distance_Å": 1.26, "stretching_constant_eV_per_Å2": 43.7}, {"to": "2 O", "distance_Å": 1.32, "stretching_constant_eV_per_Å2": 27.1}], "principal_stiffnesses_against_moving_that_atom_alone_eV_per_Å2": {"C": [18.7, 56.5, 78.6]}}}, "agreement": "At 300 K, 1e20 of these defects per cm³ lower the mean conductivity by 50% in r²SCAN, 49% in HSE06 and 49% in PBEsol. So the methods agree closely on the added resistivity, whose largest value is 1.11 times the smallest. The lowest resonance is at 1.0 THz in r²SCAN, 0.78 THz in HSE06 and 1.0 THz in PBEsol.", "structure": {"host": {"cell_in_Å": {"r²SCAN": {"a": 12.276, "b": 3.047, "c": 5.822, "β": 103.8}, "HSE06": {"a": 12.285, "b": 3.042, "c": 5.807, "β": 103.736}, "PBEsol": {"a": 12.273, "b": 3.049, "c": 5.811, "β": 103.733}}, "sites_in_r²SCAN": [["Ga", "4i", 0.0907, 0.0, 0.295], ["Ga", "4i", 0.3412, 0.0, 0.1853], ["O", "4i", 0.1647, 0.0, 0.6094], ["O", "4i", 0.1733, 0.0, 0.0629], ["O", "4i", 0.4963, 0.0, 0.7561]], "starting_structure": "a measured one from the Crystallography Open Database"}, "the_guest's_place_in_r²SCAN_as_fractions_of_the_cell": [0.22, 0.17, 0.398], "nearby_atoms_in_r²SCAN_in_Å_from_the_guest_with_x_along_a_and_y_in_the_plane_of_a_and_b": [["C", 0.0, 0.0, 0.0], ["O", -0.79, -0.28, 0.93], ["O", -0.24, -0.33, -1.25], ["O", 1.14, 0.65, 0.16], ["O", 1.53, -2.02, -0.1], ["Ga", 2.12, -0.67, -1.36], ["Ga", -2.17, -0.46, -1.62], ["Ga", 1.95, 0.97, 1.96], ["O", -2.59, 1.11, -0.8], ["O", -0.95, 2.54, 1.19], ["Ga", -1.48, 2.56, -0.57], ["Ga", -1.38, 1.12, 2.43], ["O", -0.08, 2.46, -1.87], ["O", 0.51, 1.01, 3.08], ["Ga", 1.92, -2.07, 1.72], ["O", 1.95, 0.93, -2.51], ["O", -2.55, -2.03, -0.81]]}, "notes": {"on all the methods": ["These values are for this defect alone, spread at random, with no clusters or precipitates. The higher concentrations may be far more than the crystal can dissolve.", "A charged defect comes with free carriers or with other defects that balance its charge, and their own scattering is left out, as is any heat that carriers conduct. For a shallow dopant, the free carriers can scatter more than the dopant does.", "The charge's pull on the ions is included only within the supercell. In 16 tests in r²SCAN, carrying it on to 11 Å by Coulomb's law typically raised the added resistivity by about 10% (from −4 to +21%), so it's probably a little low here, unless other charges screen that pull. The rates at the lowest frequencies typically rose by half, and at most nearly threefold, while some others fell. In 56 more tests it moved the lowest resonance by over 10% in about a tenth, and at most by a factor of two.", "Spin–orbit coupling is left out.", "In r²SCAN, the added resistivity at 1e20 per cm³ changes by 5.2% without the finest mesh of wavevectors, by relaxation times, and by 1.6% if the second neighbours' own force constants come from the strain alone.", "One of the pure crystal's shear moduli can be found from its long waves in two ways, which elasticity requires to agree. As speeds of sound, they differ by 8% in r²SCAN, probably from errors in the supercell's most distant force constants. ", "The pure crystal's own force constants and scattering rates were calculated once beforehand, in 1,291 core-hours, which the runs below leave out.", "VASP prints its BRMIX warning once in a charged cell's first, rough run, since that starts from neutral atoms' density. That one is harmless."], "on HSE06": ["One distortion of the atoms around the defect is nearly unstable, with 3.9% of its stiffness in the pure crystal. Small errors in the force constants then matter much, so these values are rough."], "on PBEsol": ["One distortion of the atoms around the defect is nearly unstable, with 4.8% of its stiffness in the pure crystal. Small errors in the force constants then matter much, so these values are rough."]}, "run_times": ["r²SCAN relaxation in VASP, 2 runs (91 atoms): 1,306 to 1,523 s each on 16 vCPUs (AMD EPYC, Intel Xeon).", "r²SCAN force constants in VASP, 12 runs (91 atoms): 1,678 to 2,883 s each on 16 vCPUs (AMD EPYC, Intel Xeon).", "the change in the force constants, and the supercell's stability, 5 runs: 1 to 2 s each on 4 vCPUs (AMD EPYC, Intel Xeon).", "r²SCAN relaxation in VASP, 3 runs (161 atoms): 1,386 to 2,531 s each on 32 vCPUs (AMD EPYC).", "r²SCAN force constants in VASP, 26 runs (161 atoms): 1,680 to 4,654 s each on 32 vCPUs (AMD EPYC, Intel Xeon).", "the T-matrix, and the Boltzmann equation in phono3py, 3 runs: 187 to 218 s each on 16 vCPUs (AMD EPYC, Intel Xeon).", "the scattering's phase shifts, for any resonances, 3 runs: 78 to 100 s each on 16 vCPUs (AMD EPYC, Intel Xeon).", "HSE06 relaxation in VASP, 3 runs (91 atoms): 1,019 to 2,124 s each on 32 vCPUs (Intel Xeon).", "HSE06 force constants in VASP, 19 runs (91 atoms): 2,581 to 4,931 s each on 32 vCPUs (AMD EPYC, Intel Xeon).", "PBEsol relaxation in VASP (91 atoms): 729 s on 16 vCPUs (Intel Xeon).", "PBEsol force constants in VASP, 3 runs (91 atoms): 3,323 to 4,384 s each on 16 vCPUs (AMD EPYC, Intel Xeon)."]}